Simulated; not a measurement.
{"formula": "AgPtRhO4", "space_group": "Imma", "property": "lattice thermal conductivity", "of": {"temperature_K": 300}, "method": {"name": "the phonons' Boltzmann equation with three-phonon, four-phonon and isotope scattering, and wave-like tunnelling between branches, on forces from r²SCAN", "program": "The DFT code, phono3py 4.13 and FourPhonon 1.3, with our own scripts for the force constants", "known_error": "In our test of r²SCAN near 300 K on 44 crystals that are bonded in three dimensions, it lay typically 13% above single crystals' measured values and 50% above polycrystals', and one in ten was off by a factor of 2."}, "notes": ["The crystal is taken as perfectly ordered, and any mixing of its elements on one kind of site, as in a solid solution, would usually lower the conductivity, and greatly if their masses differ widely.", "The conductivity is a mean over directions, for the perfect lattice as it is at 0 K, whether or not that survives to this temperature.", "The force constants were fitted to the forces in 100 randomly displaced supercells, with Born charges found by perturbation theory with r²SCAN.", "The strongest bonds set the cubic forces' share, which says little of a loosely held atom.", "The carriers' medians are weighted by the heat that each mode carries, and that of the free path needn't be the product of the other two. These medians follow whichever modes still carry the heat, so more scattering can raise them.", "Branches are counted from the lowest at each wavevector.", "The phonons' mesh has 630 wavevectors, and a listed mode's share of the heat is that of all its equivalent wavevectors together. The modes nearest Γ also stand for the longer waves that the mesh misses, so their shares, and those of the lowest frequencies, depend on the mesh.", "Tunnelling between branches is in the conductivity, and is left out of the shares of the heat and of the medians.", "Wavevectors q are in the reciprocal axes of the conventional cell.", "The values leave out spin–orbit coupling.", "The remaining notes are on the crystal's structure and ground state.", "r²SCAN puts Cu's and Ag's filled d levels too high, so such a compound's gap is typically 0.8 to 1.5 eV too narrow, and can close."], "values": {"conductivity_W_per_m_K": 6.5, "conductivity_by_axis_W_per_m_K": {"a": 6.9, "b": 6.8, "c": 5.9}, "isotopically_pure_conductivity_W_per_m_K": 6.5, "conductivity_in_100_nm_grains_W_per_m_K": 4.8, "conductivity_by_axis_within_one_100_nm_grain_W_per_m_K": {"a": 5.0, "b": 5.1, "c": 4.3}, "frequency_below_which_heat_is_carried_in_100_nm_grains_cm-1": {"50%": 141, "90%": 303}, "percent_of_heat_by_the_lowest_three_branches_in_100_nm_grains": 39, "lattice_thermal_diffusivity_mm2_per_s": 2.6, "isochoric_heat_capacity_MJ_per_m3_K": 2.49, "heat_carriers": {"median_free_path_nm": 14, "median_speed_km_per_s": 2.1, "median_lifetime_ps": 7.9, "percent_of_heat_capacity_that_carries_half_the_heat": 3.5}, "frequency_below_which_heat_is_carried_cm-1": {"50%": 67, "90%": 267}, "percent_of_heat_by_frequency_cm-1": {"0 to 50": 39, "50 to 100": 14, "100 to 150": 9, "150 to 200": 11, "200 to 250": 14, "250 to 300": 5, "300 to 350": 3, "over 350": 5}, "percent_of_heat_by_branch": {"1": 16, "2": 19, "3": 17, "4": 1, "5": 0, "6": 0, "7 to 42": 47}, "modes_that_carry_the_most_heat": [{"branch": 3, "at": "q = (1/9, 0, 0)", "equivalent_wavevectors": 2, "frequency_cm-1": 29, "speed_km_per_s": 4.7, "lifetime_ps": 100, "percent_of_heat": 3.9}, {"branch": 3, "at": "q = (0, 0, 1/5)", "equivalent_wavevectors": 2, "frequency_cm-1": 36, "speed_km_per_s": 4.7, "lifetime_ps": 55, "percent_of_heat": 2.9}, {"branch": 3, "at": "q = (0, 1/7, 0)", "equivalent_wavevectors": 2, "frequency_cm-1": 39, "speed_km_per_s": 4.9, "lifetime_ps": 36, "percent_of_heat": 2.1}, {"branch": 3, "at": "q = (1/9, 1/7, 0)", "equivalent_wavevectors": 4, "frequency_cm-1": 46, "speed_km_per_s": 4.7, "lifetime_ps": 24, "percent_of_heat": 2.0}, {"branch": 3, "at": "q = (1/9, 0, 1/5)", "equivalent_wavevectors": 4, "frequency_cm-1": 46, "speed_km_per_s": 4.4, "lifetime_ps": 22, "percent_of_heat": 1.6}, {"branch": 2, "at": "q = (1/9, 0, 0)", "equivalent_wavevectors": 2, "frequency_cm-1": 14, "speed_km_per_s": 2.3, "lifetime_ps": 150, "percent_of_heat": 1.4}, {"branch": 2, "at": "q = (0, 0, 1/5)", "equivalent_wavevectors": 2, "frequency_cm-1": 19, "speed_km_per_s": 2.5, "lifetime_ps": 81, "percent_of_heat": 1.2}, {"branch": 1, "at": "q = (1/9, 1/7, 1/5)", "equivalent_wavevectors": 8, "frequency_cm-1": 23, "speed_km_per_s": 2.1, "lifetime_ps": 39, "percent_of_heat": 1.2}], "heat_capacity_weighted_anharmonic_linewidth_percent_of_frequency": 1.1, "cubic_forces_at_classical_thermal_displacements_percent_of_harmonic": 14, "four_phonon_percent_of_heat_carrying_phonons_scattering": 6, "tunnelling_percent_of_conductivity": 4}, "structure": {"cell": {"a": 6.247, "b": 6.327, "c": 8.885}, "sites": [["Ag", "4e", 0, 0.25, 0.6314], ["Pt", "4a", 0, 0, 0], ["Rh", "4c", 0.25, 0.25, 0.25], ["O", "8h", 0, 0.0425, 0.2275], ["O", "8i", 0.2063, 0.25, 0.02]], "relaxed_in": "r²SCAN", "starting_structure": "a calculated one from the Alexandria database"}, "ground_state": {"method": "r²SCAN", "program": "dft", "energy_above_hull_meV_per_atom": 41, "magnetic_order": "none"}, "notes_on_the_results": {"notes": ["The conductivity would be 7% higher without four-phonon scattering, and unchanged in the relaxation-time approximation.", "Our own correction for the longest sound waves, which phono3py's mesh samples poorly, gives 10% of the conductivity.", "The grains' walls are taken to scatter every phonon. The conductivity in grains includes 0.29 W/(m K) of tunnelling, which was calculated again with the walls' scattering added to the modes' widths. The values by axis within one grain include tunnelling.", "Tunnelling isn't calculated again for the mean values without four-phonon scattering and with one isotope of each element, but is held at 0.29 W/(m K).", "By the fitted force constants, the lowest optical mode at Γ is 84 cm⁻¹, moving the atoms mostly along a, with 99% of its kinetic energy on Ag; and the lowest mode of the waves that double the cell, at q = (1/2, 0, 1/2), is 48 cm⁻¹, with 42% of its kinetic energy on Pt, 38% on Ag and 11% on O. A mode can be low because its atoms are heavy, so these shares needn't show which atom is held most loosely.", "A separate calculation of its harmonic spectrum, by frozen waves, found no imaginary mode at its own wavevectors."]}, "run_times": {"this_property": ["Drawing of randomly displaced supercells: 2 s on 4 vCPUs (AMD EPYC).", "r²SCAN single point, 90 runs: from 7 s (56 atoms, 9 k-points) to 53 s (70 atoms, 9 k-points) on 16 vCPUs, summing to 27 min.", "r²SCAN single point, 14 runs (42 atoms, 12 k-points): 17 to 40 s each on 4 vCPUs, summing to 5.2 min.", "r²SCAN DFPT permittivity and Born charges with their ground state (14 atoms, 5×5×5 k-mesh, further k-points of its own for the field's response): 30 s on 16 vCPUs (Intel Xeon).", "phono3py and FourPhonon, phonon Boltzmann transport with three-phonon scattering and randomly sampled four-phonon processes, after a fit of force constants to given forces (14 atoms, 630 three-phonon q-points): 5.1 min on 16 vCPUs (AMD EPYC).", "Together these used 9.1 vCPU-hours."]}}